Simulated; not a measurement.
{"formula": "Zn4B6O13", "space_group": "I-43m", "property": "point defect", "of": {"defect": "O vacancy", "site": ["O", "24g", 0.14, 0.14, 0.4151]}, "method": {"name": "HSE06 supercell at one k-point, with the atoms held where r²SCAN left them after a search in PBEsol, and corrected for its size", "program": "VASP 6.6.1, with our DFT code for the band gap and the permittivities, and pydefect 0.10.1 for the correction", "known_error": "Seven anion vacancies' levels were 0.5 eV from measured ones on average."}, "notes": ["The remaining notes are on the crystal's structure and ground state.", "The gap in r²SCAN is typically 20 to 30% too narrow, by our tests."], "caution": "Some of these results are doubtful; see the notes after them.", "structure": {"cell": {"a": 7.462}, "sites": [["Zn", "8c", 0.1527, 0.1527, 0.1527], ["B", "12d", 0.25, 0.5, 0], ["O", "2a", 0, 0, 0], ["O", "24g", 0.14, 0.14, 0.4151]], "relaxed_in": "r²SCAN", "starting_structure": "a measured one from the Crystallography Open Database"}, "values": {"host_band_gap_eV": 5.48, "stable_charges": [2, 0], "further_charges_may_be_stable": true, "transition_levels": [{"charges": "+2/0", "above_valence_band_eV": 3.72, "below_conduction_band_eV": 1.76}]}, "ground_state": {"method": "r²SCAN", "program": "our DFT code", "energy_above_hull_meV_per_atom": 0, "magnetic_order": "none"}, "notes_on_the_results": {"notes": ["Charges from +2 to 0 were calculated, in a supercell of 92 atoms whose images lie 10.6 Å apart. There, at one mean-value k-point, away from Γ, VASP relaxed eight defect structures with PBEsol, and then, with r²SCAN, the best at each charge that the defect held. A relaxation stops, often at its first step in the second functional, once it is predicted to gain under 4 meV more in the first or 8 meV in the second, and that gain is counted. One that runs out of steps may have up to 50 meV left. The size correction (after Kumagai and Oba) uses a static permittivity of 7.3. Of two sites it is on the one that is lowest at a charge of +2, by 2.16 eV in PBEsol. Its other charges were started only there, and on another site its levels may differ.", "VASP then ran HSE06 on three of the defect's structures and on the perfect cell, with the atoms held. Those are the states that were stable in r²SCAN or might become so, and the hybrid hasn't tested any other charge. The valence-band top is the perfect cell's highest level, moved by r²SCAN's step from its k-point to the true top, and the gap of 5.5 eV is HSE06's by our DFT code.", "As the Fermi level rises through the gap, the defect's charge seems to go from +2 to 0. (+2/0) lies 3.72 eV above the valence-band top and 1.76 eV below the conduction-band bottom. It takes more than one electron at once (negative U), and there the charge +1 lies 0.24 eV higher. No negative state was found to be stable in the gap.", "Counting from the valence-band top, the study from r²SCAN's energies, in the same gap, has (+2/0) at 3.64 eV.", "At a charge of +2, its 2 nearest B (at first 1.47 Å away) move about 0.4 Å outwards. At a charge of 0, its 2 nearest B (at first 1.47 Å away) move about 0.1 Å outwards.", "No run was made at a negative charge, since the search stops where PBEsol shows no level of the defect's own for more electrons, so such a state isn't ruled out.", "The study in r²SCAN has these doubts, which the hybrid hasn't tested. A separate search, for the crystal's neutral vacancies, which our DFT code relaxed from a learned potential's guesses, found this defect lower, with a formation energy at the valence-band top of 0.96 eV at a charge of 0, though perhaps on another site. So a stable charge or a level may be missing or wrong here.", "HSE06 often makes so wide a gap too narrow, by a few tenths of an eV or, in the widest, by over 2 eV, so levels may lie further from one edge or both than is given, and one just inside the true gap may be missed."]}, "run_times": {"this_property": ["Our DFT code, r²SCAN single point (23 atoms, 4×4×4 k-mesh): 10 s on 4 vCPUs (AMD EPYC).", "Our DFT code, HSE06 single point with band energies (23 atoms, 3×3×3 k-mesh, bands at 1 k-point): 18 s on 16 vCPUs (AMD EPYC).", "Our DFT code, r²SCAN single point with band energies (23 atoms, 5×5×5 k-mesh, bands at 4 k-points): 12 s on 4 vCPUs (AMD EPYC).", "Our DFT code, r²SCAN DFPT Γ-point phonons, permittivity and Born charges with their ground state (23 atoms, 4×4×4 k-mesh, further k-points of its own for the field's response): 81 s on 4 vCPUs (AMD EPYC 9R45).", "pydefect, finite-size charge corrections, 9 runs: 2 to 4 s each on 4 vCPUs, summing to 26 s.", "Its runs, timed or not, include those on the perfect crystal, and the semilocal search for the defect's structures."]}}